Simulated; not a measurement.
{"film": "amorphous In–Ga–Zn oxide (In:Ga:Zn = 2:1:3)", "defect": "one added H", "series": "Added H atoms in amorphous In–Ga–Zn oxide (In:Ga:Zn = 2:1:3), from site to site", "method": "Plane-wave PAW DFT in our DFT code, at the one k-point (¼, ¼, ¼) and at the film's own fixed lattice. r²SCAN found the structures, with the middle of a smooth cutoff at 330 eV in the searches and then at 540 eV. HSE06, DD-PBE0 and HISS are single points at those structures, at 510 eV. DD-PBE0 has 1/ε∞ = 0.26 of exact exchange, by the film's calculated ε∞, and HISS is a double range-separated hybrid. An even number of electrons was relaxed without spin, and then tested for a lower magnetic state in r²SCAN, but in the hybrids only at saddles with a narrow gap. \"HSE06, relaxed\" is no single point, but has each structure converged again in HSE06. At each charge DFT relaxed starting structures about the site, and for a full shell that stayed there a learned potential proposed more. The lowest form at the site was taken, which needn't be the lowest in the cell. Where hops were searched, it then settled, step by step, into any lower minimum that it reaches with its electrons kept, either over less than 0.2 eV or, if that minimum is no hop away, by a way no higher than its lowest hop. Values are for the settled form unless they say otherwise. H was searched throughout one sphere, of radius 3.5 Å about an O, so its forms lie at different places. At +1 it's a hydroxyl. At −1 it was searched as H⁻ on metal, and separately as a hydroxyl beside two electrons that metals trap within 4.2 Å of the H, and a level takes the lower of those in each method unless it says otherwise. That second search mostly began by drawing two metals together as the O between them made way. It had no learned potential, hops or settling, so how fast its form arises is unknown, and charge 0 wasn't started from it. A hop moves an O or H by over 1.5 Å to another site, or changes what an H is bonded to. It keeps any trapped electrons at every minimum and saddle on its way, and in r²SCAN has a barrier back of at least 0.15 eV. Its barrier is r²SCAN's highest saddle over the start, with no zero-point energy or correction for images. Where it has several, those within 0.1 eV of that one were tested too, and some lower ones, as where its prefactor is large. Its rate adds the waiting time over any of them that lengthens the wait by a quarter or more in some method. An untested one may still be the slowest. A rate is along that one way, and counts no time in any minimum but the start. A hop's end may fall further. A single hop may be undone, so these aren't the activation energies of diffusion. Climbing-image nudged elastic bands (NEBs) ran towards the likeliest neighbouring minima. A saddle was sought at each hump, and any that converged was relaxed down both sides, until saddles, or NEBs with no hump, joined the two ends, or a few rounds had run. The lowest hops found are given, with each sort of end in turn. Rates are from harmonic transition-state theory with quantum modes and no thermal expansion, times Skodje and Truhlar's tunnelling factor for a parabolic barrier. A prefactor is one saddle's rate divided by exp(−barrier/kT), so it includes the zero-point energy, which the barrier leaves out. Every method's rate has r²SCAN's prefactor, in which any other mode within 15 cm⁻¹ of zero counts as 15. The modes are the whole cell's, at the lower cutoff. Structures and charges are r²SCAN's. In, Ga and Zn count as bonded to O within 2.65, 2.35 and 2.5 Å, and to H within 2.45, 2.2 and 2.25. A bond to O is broken or made if it passes that by 0.15 Å on both sides. Coordinates are in Å from the O, the vacant site, the H or the middle of two H.", "film's_making": "The film is modelled by 7 cubic, periodic and stoichiometric cells of 162 atoms, with no surface and no hydrogen of their own. A learned potential cooled each from a melt, at 10 K/ps from 1,900 to 700 K, at no pressure. 3 more of this film's cells were dropped for beginning to crystallise. r²SCAN relaxed the cells to zero pressure, though a cube keeps a shear stress of about 1 GPa, and aged them: it put a vacancy (neutral, and +2) or a proton at each O, or a hydride beside each metal atom, relaxed, undid that and relaxed again, and kept any form that was over 0.04 eV lower with no O–O or metal–metal bond. A wider search can still find lower ones. A sputtered or ALD film isn't made so, and its structure may differ.", "known_errors": "At 34 sites r²SCAN's search was repeated with twice the effort and another seed. Of their 50 lowest barriers, 37 stayed within 0.05 eV. The rest moved by a median of 24%, and three several-fold, mostly as the defect began in another form. At the full cutoff and with opposite finite differences, 12 hops' r²SCAN prefactors moved by 0.08 of a decade (root mean square; 20%), but the harmonic approximation itself wasn't tested. Converged again in cells eight times as large, in r²SCAN at the lower cutoff, 61 barriers moved by 0.10 eV (root mean square; 12% of their mean), and most where the defect rearranges the film widely. Nine more had saddles whose filled level lay over r²SCAN's conduction edge or within 0.3 eV of it, and at least four of those ionised. Even with their electrons kept at the defect, the nine fell by 25% on average (17% in HSE06 at those structures), and two by over 75%. At the same structures, 31 r²SCAN barriers differed in VASP by 0.05 eV (root mean square; 6%). Against the RPA at the same structures, 36 barriers of defects with H were on average 12% lower in r²SCAN, and 7 to 8% in HSE06 and DD-PBE0, while HISS's scattered by 12%. For 24 of bare vacancies, the root mean square difference was 5% in HSE06 and DD-PBE0, 10% in r²SCAN and 14% in HISS. ", "lab_check": "We found no measurement of single hops in a film, or of H⁻'s, so only H⁺'s long-range diffusion was tested. For H⁺ in crystalline In₂O₃, HSE06's diffusivity at 450 °C was 6 times the measured one, within our bar of 30 times, but its activation energy was 44% (0.21 eV) too high, which misses our bar of 25%. In amorphous InGaZnO₄, HSE06's diffusivity (a geometric mean of eight cells) was off from four measured ones by a factor of 12 (from the logarithms' root mean square), within the bar of 30, being about 12 times too low at 100 °C and 19 times too high at 400. Its activation energy was 54% (0.44 eV) over the slope through those four, which misses the bar of 25%, and the other methods' were 46 to 68% over. The search was widened after the first comparison, in which HSE06 had a factor of 14 and 61%. The four are from one study, by way of a later paper's figure, of films rich in H whose ratio we took to be 1:1:1, and don't lie on one line: deuterium's slope up to 200 °C is 0.89 eV, and H's from 300 °C is 1.29. In crystalline ZnO, where we set no bar as measured slopes disagree, HSE06's diffusivity at 300 °C was about 85 times two measured ones, which traps may lower. Models of films' anneals and transistors' drift that were built on like calculations have missed their tests against measurements.", "cell": {"atoms": "In24 Ga12 Zn36 O90", "side_Å": 12.76, "film's_density_g/cm³": 6.06}, "site": "cell 7, site 115, an O that was chosen at random, apart from its cell's others", "charges": [{"charge": "+1", "start": {"hydrogen_is": "a hydroxyl", "hydrogen": [{"nearest_O_Å": 0.971, "next_O_Å": 2.03, "between_those_O_Å": 2.67, "nearest_O's_metals": "Zn at 2.01 Å (5 O), Zn at 2.01 Å (4 O), Zn at 2.02 Å (4 O)", "Bader_charge_e": 0.58}]}, "search": "58 relaxations at neighbouring places, 87 NEBs and 109 saddles", "hops": [{"hop": "the proton moves to another O", "saddles_on_the_way": 4, "H_moves_Å": [3.68], "film's_change": {"furthest_move": "Zn by 1.25 Å", "move_over_0.5_Å": "1 Zn", "bonds_broken": "2 Zn–O", "bonds_made": "2 Zn–O"}, "saddle": {"its_unstable_mode_moves_most": "H", "hydrogen": [{"nearest_O_Å": 1.195, "next_O_Å": 1.26, "between_those_O_Å": 2.45, "nearest_O's_metals": "Zn at 1.97 Å (4 O), Zn at 1.99 Å (4 O), Zn at 2.03 Å (4 O)", "Bader_charge_e": 0.59}], "imaginary_wavenumber_cm⁻¹": 848}, "end": {"hydrogen_is": "a hydroxyl", "hydrogen": [{"nearest_O_Å": 0.971, "next_O_Å": 2.4, "between_those_O_Å": 2.89, "nearest_O's_metals": "Zn at 2.03 Å (4 O), Zn at 2.08 Å (5 O), Zn at 2.10 Å (4 O)", "Bader_charge_e": 0.56}]}, "end_over_the_start_eV": {"r²SCAN": 0.01, "HSE06": -0.05, "DD-PBE0": -0.05, "HISS": -0.14, "HSE06, relaxed": -0.04}, "barrier_eV": {"r²SCAN": 0.26, "HSE06": 0.2, "DD-PBE0": 0.2, "HISS": 0.14, "HSE06, relaxed": 0.21}, "barrier's_range_across_methods": {"eV": 0.12, "percent_of_their_mean": 56}, "zero-point_change_eV": -0.07, "other_saddles_that_slow_it": [{"over_r²SCAN's_highest_eV": {"r²SCAN": -0.06, "HSE06": -0.04, "DD-PBE0": -0.03, "HISS": 0.04}, "imaginary_wavenumber_cm⁻¹": 684, "zero-point_change_eV": -0.11, "prefactor_THz": {"100 °C": 31.0, "250 °C": 12.0, "400 °C": 7.1}}, {"over_r²SCAN's_highest_eV": {"r²SCAN": -0.08, "HSE06": -0.06, "DD-PBE0": -0.06, "HISS": -0.03}, "imaginary_wavenumber_cm⁻¹": 89, "zero-point_change_eV": 0.02, "prefactor_THz": {"100 °C": 0.33, "250 °C": 0.34, "400 °C": 0.34}}, {"over_r²SCAN's_highest_eV": {"r²SCAN": -0.11, "HSE06": -0.1, "DD-PBE0": -0.1, "HISS": -0.06}, "imaginary_wavenumber_cm⁻¹": 46, "zero-point_change_eV": 0.01, "prefactor_THz": {"100 °C": 0.19, "250 °C": 0.19, "400 °C": 0.19}}], "rates": {"100 °C": {"prefactor_THz": 11.0, "log10_of_the_rate_per_second": {"r²SCAN": 8.8, "HSE06": 9.4, "DD-PBE0": 9.4, "HISS": 9.7, "HSE06, relaxed": 9.2}, "range_in_decades": 0.9, "H's_rate_over_D's": 1.7}, "250 °C": {"prefactor_THz": 4.0, "log10_of_the_rate_per_second": {"r²SCAN": 9.4, "HSE06": 9.8, "DD-PBE0": 9.8, "HISS": 10.1, "HSE06, relaxed": 9.7}, "range_in_decades": 0.7, "H's_rate_over_D's": 1.5}, "400 °C": {"prefactor_THz": 2.3, "log10_of_the_rate_per_second": {"r²SCAN": 9.8, "HSE06": 10.1, "DD-PBE0": 10.1, "HISS": 10.3, "HSE06, relaxed": 10.0}, "range_in_decades": 0.5, "H's_rate_over_D's": 1.4}}, "notes": ["Its rates, and H's over D's (in r²SCAN), count the other saddles given too, while the barrier and the prefactor beside them are those of r²SCAN's highest alone. A height over it is from single points at both saddles, as the search left them, with spin tested only at a narrow gap. Relaxed HSE06 takes HSE06's."]}, {"hop": "the proton moves to another O", "saddles_on_the_way": 3, "at_the_highest": "a rearrangement on the way", "H_moves_Å": [2.92], "film's_change": {"furthest_move": "Zn by 1.32 Å", "move_over_0.5_Å": "1 Zn", "bonds_broken": "3 Zn–O", "bonds_made": "2 Zn–O"}, "saddle": {"its_unstable_mode_moves_most": "O", "hydrogen": [{"nearest_O_Å": 0.98, "next_O_Å": 1.68, "between_those_O_Å": 2.61, "nearest_O's_metals": "Zn at 1.94 Å (4 O), Zn at 1.96 Å (5 O)", "Bader_charge_e": 0.59}], "moving_O's_metals": "Zn at 1.94 Å (4 O), Zn at 1.96 Å (5 O)", "imaginary_wavenumber_cm⁻¹": 109}, "end": {"hydrogen_is": "a hydroxyl", "hydrogen": [{"nearest_O_Å": 0.978, "next_O_Å": 1.95, "between_those_O_Å": 2.82, "nearest_O's_metals": "Ga at 1.91 Å (4 O), In at 2.34 Å (5 O), In at 2.40 Å (6 O)", "Bader_charge_e": 0.59}]}, "end_over_the_start_eV": {"r²SCAN": 0.26, "HSE06": 0.27, "DD-PBE0": 0.26, "HISS": 0.21, "HSE06, relaxed": 0.28}, "barrier's_range_across_methods": {"eV": 0.11, "percent_of_their_mean": 23}, "zero-point_change_eV": 0.01, "rates": {"100 °C": {"prefactor_THz": 1.2, "log10_of_the_rate_per_second": {"r²SCAN": 4.7, "HSE06": 5.5, "DD-PBE0": 5.6, "HISS": 6.2, "HSE06, relaxed": 5.4}, "range_in_decades": 1.5, "H's_rate_over_D's": 1.2}, "250 °C": {"prefactor_THz": 1.2, "log10_of_the_rate_per_second": {"r²SCAN": 6.8, "HSE06": 7.4, "DD-PBE0": 7.4, "HISS": 7.9, "HSE06, relaxed": 7.3}, "range_in_decades": 1.1, "H's_rate_over_D's": 1.1}, "400 °C": {"prefactor_THz": 1.2, "log10_of_the_rate_per_second": {"r²SCAN": 8.0, "HSE06": 8.5, "DD-PBE0": 8.5, "HISS": 8.8, "HSE06, relaxed": 8.4}, "range_in_decades": 0.8, "H's_rate_over_D's": 1.1}}}, {"hop": "the proton moves to another O", "saddles_on_the_way": 4, "at_the_highest": "H turns on its O", "H_moves_Å": [3.08], "film's_change": {"furthest_move": "Zn by 1.38 Å", "move_over_0.5_Å": "1 Zn and 1 O", "bonds_broken": "3 Zn–O", "bonds_made": "2 Zn–O"}, "saddle": {"its_unstable_mode_moves_most": "H", "hydrogen": [{"nearest_O_Å": 0.967, "next_O_Å": 2.05, "between_those_O_Å": 2.96, "nearest_O's_metals": "Zn at 1.94 Å (4 O), Zn at 2.04 Å (4 O), Zn at 2.50 Å (5 O)", "Bader_charge_e": 0.53}], "imaginary_wavenumber_cm⁻¹": 340}, "end": {"hydrogen_is": "a hydroxyl", "hydrogen": [{"nearest_O_Å": 0.988, "next_O_Å": 1.83, "between_those_O_Å": 2.77, "nearest_O's_metals": "Zn at 1.99 Å (4 O), Zn at 2.13 Å (4 O), Zn at 2.16 Å (5 O)", "Bader_charge_e": 0.59}]}, "end_over_the_start_eV": {"r²SCAN": -0.19, "HSE06": -0.25, "DD-PBE0": -0.25, "HISS": -0.35, "HSE06, relaxed": -0.24}, "barrier_eV": {"r²SCAN": 0.64, "HSE06": 0.6, "DD-PBE0": 0.59, "HISS": 0.48, "HSE06, relaxed": 0.6}, "barrier's_range_across_methods": {"eV": 0.16, "percent_of_their_mean": 27}, "zero-point_change_eV": 0.01, "rates": {"100 °C": {"prefactor_THz": 1.7, "log10_of_the_rate_per_second": {"r²SCAN": 3.6, "HSE06": 4.2, "DD-PBE0": 4.2, "HISS": 5.7, "HSE06, relaxed": 4.1}, "range_in_decades": 2.1, "H's_rate_over_D's": 1.6}, "250 °C": {"prefactor_THz": 1.8, "log10_of_the_rate_per_second": {"r²SCAN": 6.1, "HSE06": 6.5, "DD-PBE0": 6.6, "HISS": 7.6, "HSE06, relaxed": 6.4}, "range_in_decades": 1.5, "H's_rate_over_D's": 1.5}, "400 °C": {"prefactor_THz": 1.9, "log10_of_the_rate_per_second": {"r²SCAN": 7.5, "HSE06": 7.8, "DD-PBE0": 7.9, "HISS": 8.7, "HSE06, relaxed": 7.8}, "range_in_decades": 1.2, "H's_rate_over_D's": 1.4}}}], "notes": ["It also shifts to and from a neighbouring place, over less than 0.2 eV and with too low a barrier back to count as a hop."]}, {"charge": "−1", "start": {"hydrogen_is": "H on metal", "hydrogen": [{"nearest_O_Å": 2.401, "its_metals": "In at 1.86 Å (5 O)", "Bader_charge_e": -0.46}]}, "search": "22 relaxations at neighbouring places, 12 NEBs and 18 saddles", "ionising": "It can give electrons to the conduction band, as it becomes a hydroxyl. In r²SCAN the lowest such way found has its top 0.58 eV over the start. That is only an upper bound, and has no rate, since the band lies well over its true edge at this k-point. That way is lower than any hop that was found at this charge, so in r²SCAN it would probably ionise first.", "hops": [{"hop": "from H on metal to a hydroxyl", "saddles_on_the_way": 2, "H_moves_Å": [2.85], "film's_change": {"furthest_move": "O by 1.10 Å", "move_over_0.5_Å": "2 O and 2 Zn", "bonds_broken": "2 In–O and 2 Zn–O", "bonds_made": "1 Zn–O"}, "saddle": {"its_unstable_mode_moves_most": "H", "hydrogen": [{"nearest_O_Å": 2.104, "its_metals": "In at 1.66 Å (4 O), In at 1.93 Å (5 O)", "Bader_charge_e": -0.34}], "atoms_within_3.5_Å_of_the_moving_H_xyz": "H 0.00 0.00 0.00; In -1.36 -0.43 0.85; In 1.18 0.19 -1.52; O 2.00 0.35 0.56; O -0.79 0.14 -2.38; Zn 1.01 1.99 1.24; O -0.74 1.54 2.04; O 1.05 -1.98 -1.80; O -1.43 -2.58 -0.08; Ga 0.24 -3.16 -0.65; O 1.75 2.27 -1.57; O -3.27 -0.22 0.39; O -1.78 -1.34 2.64; In 2.84 -1.39 1.44", "imaginary_wavenumber_cm⁻¹": 358}, "end": {"hydrogen_is": "a hydroxyl", "hydrogen": [{"nearest_O_Å": 0.969, "next_O_Å": 2.66, "between_those_O_Å": 3.55, "nearest_O's_metals": "In at 2.14 Å (6 O), In at 2.39 Å (5 O)", "Bader_charge_e": 0.52}], "trapped_electrons": {"of_the_highest_filled_level": "In with 3 O has 25% (and gains 0.83 e), In with 5 O has 7% (and gains 0.18 e)", "closest_of_those_metals": "In–In at 2.95 Å, against 3.32 in the perfect film"}}, "end_over_the_start_eV": {"r²SCAN": -0.29, "HSE06": -0.33, "DD-PBE0": -0.31, "HISS": -0.19, "HSE06, relaxed": -0.32}, "barrier_eV": {"r²SCAN": 0.72, "HSE06": 0.77, "DD-PBE0": 0.78, "HISS": 0.8, "HSE06, relaxed": 0.77}, "barrier's_range_across_methods": {"eV": 0.07, "percent_of_their_mean": 10}, "zero-point_change_eV": -0.02, "other_saddles_that_slow_it": [{"over_r²SCAN's_highest_eV": {"r²SCAN": -0.03, "HSE06": -0.02, "DD-PBE0": -0.01, "HISS": 0.08}, "imaginary_wavenumber_cm⁻¹": 300, "zero-point_change_eV": -0.06, "prefactor_THz": {"100 °C": 55.0, "250 °C": 44.0, "400 °C": 40.0}}], "rates": {"100 °C": {"prefactor_THz": 27.0, "log10_of_the_rate_per_second": {"r²SCAN": 3.6, "HSE06": 3.0, "DD-PBE0": 2.8, "HISS": 1.9, "HSE06, relaxed": 2.9}, "range_in_decades": 1.7, "H's_rate_over_D's": 1.1}, "250 °C": {"prefactor_THz": 31.0, "log10_of_the_rate_per_second": {"r²SCAN": 6.4, "HSE06": 6.0, "DD-PBE0": 5.8, "HISS": 5.1, "HSE06, relaxed": 5.9}, "range_in_decades": 1.3, "H's_rate_over_D's": 1.2}, "400 °C": {"prefactor_THz": 34.0, "log10_of_the_rate_per_second": {"r²SCAN": 7.9, "HSE06": 7.6, "DD-PBE0": 7.5, "HISS": 6.9, "HSE06, relaxed": 7.6}, "range_in_decades": 1.0, "H's_rate_over_D's": 1.2}}, "notes": ["At the end, in r²SCAN, the highest filled level lies over the conduction edge or within 0.3 eV of it, so in a larger cell the band may take its electrons.", "Its rates, and H's over D's (in r²SCAN), count the other saddle given too, while the barrier and the prefactor beside them are those of r²SCAN's highest alone. A height over it is from single points at both saddles, as the search left them, with spin tested only at a narrow gap. Relaxed HSE06 takes HSE06's."]}, {"hop": "H moves among the metals", "saddles_on_the_way": 1, "H_moves_Å": [3.91], "film's_change": {"furthest_move": "O by 0.89 Å", "move_over_0.5_Å": "1 O", "bonds_broken": "1 Zn–O", "bonds_made": "1 Zn–O"}, "saddle": {"its_unstable_mode_moves_most": "H", "hydrogen": [{"nearest_O_Å": 2.176, "its_metals": "Ga at 1.65 Å (4 O), In at 1.86 Å (5 O), In at 2.20 Å (5 O)", "Bader_charge_e": -0.46}], "atoms_within_3.5_Å_of_the_moving_H_xyz": "H 0.00 0.00 0.00; Ga 0.24 1.52 0.61; In 0.91 -1.53 0.53; O -1.23 -1.79 -0.10; In -1.39 -0.14 -1.70; O 1.69 0.50 1.33; O -1.21 1.73 -0.67; O 0.59 -0.35 -2.39; O -0.42 1.99 2.30; O 2.62 -1.69 -0.73; O 0.83 3.30 0.19; Zn 0.92 0.57 3.24; O 0.92 -1.98 2.63", "imaginary_wavenumber_cm⁻¹": 301}, "end": {"hydrogen_is": "H on metal", "hydrogen": [{"nearest_O_Å": 2.498, "its_metals": "Ga at 1.68 Å (4 O)", "Bader_charge_e": -0.48}]}, "end_over_the_start_eV": {"r²SCAN": 0.44, "HSE06": 0.45, "DD-PBE0": 0.45, "HISS": 0.41, "HSE06, relaxed": 0.45}, "barrier's_range_across_methods": {"eV": 0.08, "percent_of_their_mean": 7}, "zero-point_change_eV": 0.03, "rates": {"100 °C": {"prefactor_THz": 1.1, "log10_of_the_rate_per_second": {"r²SCAN": -3.0, "HSE06": -3.6, "DD-PBE0": -3.7, "HISS": -4.1, "HSE06, relaxed": -3.5}, "range_in_decades": 1.1, "H's_rate_over_D's": 0.9}, "250 °C": {"prefactor_THz": 1.5, "log10_of_the_rate_per_second": {"r²SCAN": 1.4, "HSE06": 1.0, "DD-PBE0": 0.9, "HISS": 0.7, "HSE06, relaxed": 1.1}, "range_in_decades": 0.8, "H's_rate_over_D's": 1.0}, "400 °C": {"prefactor_THz": 1.7, "log10_of_the_rate_per_second": {"r²SCAN": 3.9, "HSE06": 3.6, "DD-PBE0": 3.5, "HISS": 3.3, "HSE06, relaxed": 3.7}, "range_in_decades": 0.6, "H's_rate_over_D's": 1.1}}}]}], "note_on_the_runs": "A run of rough relaxations has up to four, with the time of all and the steps of the longest.", "run_times": ["rough r²SCAN relaxations of a search, in our DFT code, 27 runs (163 atoms): 89 to 1,216 s each on 4 vCPUs (AMD EPYC, Intel Xeon).", "rough r²SCAN bands, with their saddles and descents, in our DFT code, 38 runs (163 atoms): 133 to 3,853 s each on 8 vCPUs (AMD EPYC, Intel Xeon).", "rough r²SCAN bands, with their saddles and descents, in our DFT code, 59 runs (163 atoms): 214 to 4,697 s each on 4 vCPUs (AMD EPYC, Intel Xeon).", "rough r²SCAN bands, with their saddles and descents, in our DFT code, 2 runs (163 atoms): 44 to 63 s each on one H100.", "r²SCAN saddle search and single point, in our DFT code, 6 runs (163 atoms): 178 to 734 s each on 8 vCPUs (AMD EPYC, Intel Xeon).", "single points in HSE06, DD-PBE0, HISS, with the search for lower states, in our DFT code, 9 runs (163 atoms): 653 to 1,888 s each on 16 vCPUs (AMD EPYC, Intel Xeon).", "HSE06 saddle search and single point, in our DFT code, 5 runs (163 atoms): 617 to 1,688 s each on 16 vCPUs (AMD EPYC, Intel Xeon).", "r²SCAN relaxation and single point, in our DFT code, 5 runs (163 atoms): 247 to 514 s each on 8 vCPUs (Intel Xeon).", "single points in HSE06, DD-PBE0, HISS, with the search for lower states, in our DFT code (163 atoms): 43 s on one H100.", "HSE06 relaxation and single point, in our DFT code (163 atoms): 26 s on one H100.", "the whole cell's rough r²SCAN force constants, by finite differences, in our DFT code, 5 runs (163 atoms): 2,881 to 10,010 s each on 16 vCPUs (AMD EPYC, Intel Xeon).", "HSE06 relaxation and single point, in our DFT code, 4 runs (163 atoms): 368 to 1,293 s each on 16 vCPUs (AMD EPYC, Intel Xeon).", "the whole cell's rough r²SCAN force constants, by finite differences, in our DFT code, 8 runs (163 atoms): 172 to 225 s each on one H100.", "single points in r²SCAN, HSE06, DD-PBE0, HISS, with the search for lower states, in our DFT code, 9 runs (163 atoms): 40 to 59 s each on one H100."]}